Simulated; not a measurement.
{"formula": "SrMg2Sb2", "space_group": "P-3m1", "property": "dielectric response", "method": {"name": "r²SCAN perturbation theory for the field, and r²SCAN+rVV10 finite displacements for the vibrations, at 0 K", "program": "dft", "known_error": "In our tests against measurements, in r²SCAN, electronic permittivities of main-group and closed-shell compounds were typically 4% too high (65 crystals), and static ones under 20 were 4% off (85, mostly measured at room temperature)."}, "notes": ["In our tests on crystals that have gaps under 1.5 eV and no Pb or Bi, the electronic permittivity was up to 40% off.", "The indices and the reflectance, at normal incidence, hold well below the gap and above the vibrations, and the polarisability is by Clausius and Mossotti's relation. A single permittivity is a mean over directions, and the single index and the reflectance follow from the mean electronic permittivity. The principal indices are listed lowest first, and the birefringence is their spread.", "Tensors have x along a and y in the plane of a and b, and a Born tensor is that of the atom at its site's listed position, with a row for each direction of the field.", "The listed frequencies are harmonic, at Γ and transverse, with each degenerate set given once. Stability away from Γ wasn't calculated.", "The values leave out spin–orbit coupling.", "The remaining notes are on the crystal's structure and ground state.", "The gap in r²SCAN+rVV10 is typically 20 to 30% too narrow, by our tests.", "With spin–orbit coupling a gap in r²SCAN+rVV10 is usually too narrow, so it needn't be nearer the real one than the gap without."], "values": {"static_permittivity": 13.6, "electronic_permittivity": 8.48, "ionic_permittivity": 5.12, "refractive_index": 2.91, "principal_refractive_indices": [2.908, 2.908, 2.919], "birefringence": 0.011, "reflectance_below_the_gap": 0.239, "electronic_polarisability_Å3_per_formula_unit": 25.6, "static_permittivity_tensor": [[13.1, 0, 0], [0, 13.1, 0], [0, 0, 14.5]], "electronic_permittivity_tensor": [[8.45, 0, 0], [0, 8.45, 0], [0, 0, 8.52]], "born_charges_e": [{"site": "Sr", "mean": 2.45, "tensor": [[2.25, 0, 0], [0, 2.25, 0], [0, 0, 2.86]]}, {"site": "Mg", "mean": 1.73, "tensor": [[1.8, 0, 0], [0, 1.8, 0], [0, 0, 1.59]]}, {"site": "Sb", "mean": -2.96, "tensor": [[-2.93, 0, 0], [0, -2.93, 0], [0, 0, -3.02]]}], "infrared_active_frequencies_cm-1": [106, 127, 221, 246], "permittivity_that_each_adds": [1.35, 1.62, 1.77, 0.38], "other_optical_frequencies_cm-1": [78, 124, 220, 237], "highest_polar_longitudinal_frequency_cm-1": 265}, "structure": {"cell": {"a": 4.709, "c": 7.818}, "sites": [["Sr", "1a", 0, 0, 0], ["Mg", "2d", "1/3", "2/3", 0.3723], ["Sb", "2d", "1/3", "2/3", 0.7429]], "relaxed_in": "r²SCAN+rVV10", "starting_structure": "a measured one from the Crystallography Open Database"}, "ground_state": {"method": "r²SCAN+rVV10", "program": "dft", "energy_above_hull_meV_per_atom": 0, "magnetic_order": "none"}, "notes_on_the_results": {"notes": ["Of the 5.12 that the ions add to the mean permittivity, 1.77 comes from the vibration at 221 cm⁻¹ (kinetic energy 83% Mg and 17% Sb), 1.62 from that at 127 cm⁻¹ (71% Sr and 28% Sb) and 1.35 from that at 106 cm⁻¹ (77% Sr and 19% Sb). The polar vibrations' mean frequency, weighted by what each adds and taken over inverse squares, is 139 cm⁻¹.", "The lowest optical vibration's kinetic energy is 89% Sb and 11% Mg, and the highest one's 87% Mg.", "The structure's symmetry forbids piezoelectricity."]}, "run_times": {"this_property": ["r²SCAN+rVV10 finite-difference Γ-point phonons with their ground state (5 atoms, 144 k-points): 27 s on 16 vCPUs (AMD EPYC).", "r²SCAN DFPT permittivity and Born charges with their ground state (5 atoms, 144 k-points, 600-point k-mesh for the field's response in a reduced basis): 2.3 min on 4 vCPUs (AMD EPYC).", "Together these used 17 vCPU-minutes."]}}